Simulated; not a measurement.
{"formula": "TlCuTcBr6", "space_group": "P312", "property": "relaxed structure and formation energy", "method": {"name": "r²SCAN+rVV10", "program": "our DFT code"}, "notes": ["A learned potential took the relaxation's first steps, and DFT finished it. No distortion of lower symmetry was looked for, except any that an order of spins or orbitals brings, so the crystal may be unstable against one.", "The values with spin–orbit coupling rest on a further run, with no atom moved and the spins started along c. All the others leave it out. In our tests on six compounds, our DFT code and VASP differed by 0.01 eV per atom on average in the coupling's effect on the formation energy.", "The hull is built from a list of measured and predicted phases of these elements, in the same method. Most of those were relaxed by a learned potential and then loosely by DFT, which in a few left the potential's cell as it was.", "In our tests the cohesive energies of 22 transition metals missed by 0.4 eV per atom on average, and a compound carries its elements' errors in proportion.", "Without spin–orbit coupling, which lowers free atoms of Tl, Pb, Bi and Po, the cohesive energy is too high.", "The density takes Tc's mass number as 98.", "The formation energy is relative to hcp Tl, fcc Cu, hcp Tc and solid Br₂.", "Our list of phases has no other structure of this formula, so none was compared.", "r²SCAN binds monovalent Cu in halides too weakly against divalent Cu and the metal, by 0.3 to 0.5 eV for each Cu atom in our tests against measurement. So it makes the real CuCl, CuBr and CuI unstable, and halides with less Cu too stable.", "Technetium has no stable isotope, so this crystal is radioactive.", "Its gap is called direct or indirect in the zone of the magnetic cell, which is twice as large as the crystal's primitive cell and folds its bands.", "Without a U, the gap in r²SCAN+rVV10 of a compound with moments on an open d shell can be several times too narrow.", "r²SCAN+rVV10 can choose the wrong magnetic order, or give one to a crystal that really has none."], "caution": "Some of these results are doubtful; see the notes after them.", "structure": {"cell": {"a": 6.682, "c": 7.049}, "sites": [["Tl", "1a", 0, 0, 0], ["Cu", "1d", "1/3", "2/3", 0.5], ["Tc", "1f", "2/3", "1/3", 0.5], ["Br", "6l", 0.3728, 0.0113, 0.7054]], "relaxed_in": "r²SCAN+rVV10", "before_relaxation": {"source": "a calculated one from the Alexandria database", "space_group": "P312", "cell": {"a": 6.813, "c": 7.309}, "sites": [["Tl", "1a", 0, 0, 0], ["Cu", "1d", "1/3", "2/3", 0.5], ["Tc", "1f", "2/3", "1/3", 0.5], ["Br", "6l", 0.3767, 0.013, 0.6987]]}}, "values": {"formation_energy_eV_per_atom": -0.575, "energy_above_hull_meV_per_atom": 69, "cohesive_energy_eV_per_atom": 3.02, "band_gap_eV": 0.28, "gap_is_direct": false, "least_direct_gap_eV": 0.36, "density_g_per_cm3": 5.15, "volume_Å3_per_atom": 30.28, "magnetic_order": "antiferromagnetic", "kind_of_order_is_decided_in_this_method": true, "net_moment_μB_per_formula_unit": 0.0, "formation_energy_with_spin_orbit_eV_per_atom": -0.554, "band_gap_with_spin_orbit_eV": 0.27, "dimensions_of_bonding": 3, "is_polar": false, "nearest_neighbours_Å": {"Tc–Br": 2.52, "Cu–Br": 2.62, "Tl–Br": 3.21}, "neighbours": {"Tl": "6 Br at 3.21 Å [TlBr₆ octahedron, angles 83 to 99°]", "Cu": "6 Br at 2.62 Å [CuBr₆ octahedron, angles 81 to 95°]", "Tc": "6 Br at 2.52 Å [TcBr₆ octahedron, angles 85 to 95°]", "Br": "1 Tc at 2.52 Å, 1 Cu at 2.62 Å (Tc–Br–Cu 97°) and 1 Tl at 3.21 Å"}, "shortest_distances_of_other_pairs_Å": {"Cu–Tc": 3.86}, "lowest_mixture_of_other_formulas": [{"formula": "Tl2TcBr6", "space_group": "Fm-3m", "share_of_atoms": 0.5, "formation_energy_eV_per_atom": -0.815, "structure_is_from": "OQMD"}, {"formula": "Cu3Br4", "space_group": "P-43m", "share_of_atoms": 0.256, "formation_energy_eV_per_atom": -0.405, "structure_is_from": "OQMD"}, {"formula": "TcBr4", "space_group": "Pbca", "share_of_atoms": 0.186, "formation_energy_eV_per_atom": -0.566, "structure_is_from": "the Materials Project"}, {"formula": "CuTc12Br25", "space_group": "P1", "share_of_atoms": 0.058, "formation_energy_eV_per_atom": -0.478, "structure_is_by_analogy": true}], "energy_above_that_mixture_meV_per_atom": 69}, "notes_on_the_results": {"notes": ["Through its 6 Br, Tl shares corners with 6 Cu and 6 Tc. Through its 6 Br, Cu shares edges with 3 Tc, and corners with 6 Tl. Through its 6 Br, Tc shares edges with 3 Cu, and corners with 6 Tl.", "A non-collinear magnetic order, of which none was calculated, is likely to be lower.", "Spin–orbit coupling changes the gap by at most a third, and on average narrows the direct gaps by under a third of the least one, so the bands are taken not to be inverted by it."], "on_the_method": {"known_error": "On compounds with a large volume per atom in our tests, it missed measured formation enthalpies by 0.06 eV per atom and volumes by 1.7% on average. Its competing phases and elements may have used any of our builds. Put on one zero, their energies agreed within 0.13 meV per atom in nine of ten, but about one magnetic run in fifty ended in another state."}}, "run_times": {"relaxation_and_ground_state": ["The learned potential PET-MAD, first guess at the structure, which DFT may not use (9 atoms): 13 s on 4 vCPUs (Intel Xeon).", "Our DFT code, r²SCAN+rVV10 single point, 4 runs: from 13 s (9 atoms, 4×4×4 k-mesh, light settings) to 30 s (18 atoms, 32 k-points, spin-polarised, light settings) on 4 vCPUs (Intel Xeon), summing to 88 s.", "Our DFT code, r²SCAN+rVV10 single point, 3 runs (spin-polarised): from 15 s (18 atoms, 32 k-points, light settings) to 25 s (9 atoms, 192 k-points) on 16 vCPUs (Intel Xeon), summing to 56 s.", "Our DFT code, r²SCAN+rVV10 relaxation, 4 runs (spin-polarised): from 22 s (9 atoms, 192 k-points, 2 steps) to 80 s (18 atoms, 96 k-points, 4 steps) on 16 vCPUs (Intel Xeon), summing to 2.5 min.", "Our DFT code, r²SCAN+rVV10 single point with band energies, 4 runs (18 atoms, spin-polarised): from 30 s (24 k-points, bands at 13 k-points) to 1.8 min (96 k-points, bands at 79 k-points) on 16 vCPUs (Intel Xeon), summing to 5.5 min.", "Our DFT code, r²SCAN+rVV10+SOC single point with band energies, 2 runs (18 atoms, 24 k-points): 55 s (bands at 13 k-points) and 2.5 min (with a search for the band edges over many further k-points) on 16 vCPUs (Intel Xeon).", "Together these used 3.4 vCPU-hours."]}}